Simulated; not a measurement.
{"formula": "ScZrS2", "space_group": "R3m", "property": "relaxed structure and formation energy", "method": {"name": "r²SCAN", "program": "dft", "known_error": "On compounds other than oxides and halides in our tests, it missed measured formation enthalpies by 0.06 eV per atom and volumes by 1.6% on average. Its competing phases and elements may have used any of our builds. Put on one zero, their energies agreed within 0.13 meV per atom in nine of ten, but about one magnetic run in fifty ended in another state."}, "notes": ["A learned potential took the relaxation's first steps, and DFT finished it. No distortion of lower symmetry was looked for, except any that an order of spins or orbitals brings, so the crystal may be unstable against one.", "The hull is built from a list of measured and predicted phases of these elements, in the same method. Most of those were relaxed by a learned potential and then loosely by DFT, which in a few left the potential's cell as it was.", "In our tests the cohesive energies of 22 transition metals missed by 0.4 eV per atom on average, and a compound carries its elements' errors in proportion.", "The states at the Fermi level are averaged over about 0.1 eV.", "A label such as S1 counts that element's sites, in the structure's order.", "The formation energy is relative to hcp Sc (ferromagnetic in r²SCAN, unlike the real metal; the moments lower that metal by about 40 meV per Sc atom), ω-Zr (lower in r²SCAN than its usual form) and orthorhombic S₈.", "Our list of phases has no other structure of this formula, so none was compared."], "values": {"formation_energy_eV_per_atom": -1.887, "energy_above_hull_meV_per_atom": 104, "cohesive_energy_eV_per_atom": 5.79, "band_gap_eV": 0.0, "states_at_fermi_level_per_eV_per_atom": 0.69, "unenhanced_sommerfeld_coefficient_mJ_per_K2_per_mol_of_atoms": 1.63, "density_g_per_cm3": 4.67, "volume_Å3_per_atom": 17.82, "magnetic_order": "none", "dimensions_of_bonding": 3, "is_polar": true, "nearest_neighbours_Å": {"Sc–S": 2.58, "Zr–S": 2.62}, "neighbours": {"Sc": "6 S (3 at 2.58 and 3 at 2.61 Å), 1 Zr at 3.34 Å and 6 Sc at 3.55 Å [ScS₆ octahedron, angles 86 to 94°]", "Zr": "6 S (3 at 2.62 and 3 at 2.67 Å), 1 Sc at 3.34 Å and 6 Zr at 3.55 Å [ZrS₆ trigonal prism]", "S1": "3 Sc at 2.61 Å and 3 Zr at 2.67 Å", "S2": "3 Sc at 2.58 Å and 3 Zr at 2.62 Å"}, "lowest_mixture_of_other_formulas": [{"formula": "ScS", "space_group": "P6_3/mmc", "share_of_atoms": 0.5, "formation_energy_eV_per_atom": -2.123, "structure_is_by_analogy": true}, {"formula": "ZrS", "space_group": "P-6m2", "share_of_atoms": 0.5, "formation_energy_eV_per_atom": -1.859, "structure_is_by_analogy": true}], "energy_above_that_mixture_meV_per_atom": 104}, "structure": {"cell": {"a": 3.55, "c": 19.591}, "sites": [["Sc", "3a", 0, 0, 0], ["Zr", "3a", 0, 0, 0.1704], ["S", "3a", 0, 0, 0.4161], ["S", "3a", 0, 0, 0.5867]], "relaxed_in": "r²SCAN", "before_relaxation": {"source": "a calculated one from the Alexandria database", "space_group": "R3m", "cell": {"a": 3.558, "c": 19.649}, "sites": [["Sc", "3a", 0, 0, 0], ["Zr", "3a", 0, 0, 0.1705], ["S", "3a", 0, 0, 0.4166], ["S", "3a", 0, 0, 0.5864]]}}, "notes_on_the_results": {"notes": ["Through its 6 S, Sc shares a face with 1 Zr, edges with 6 Sc and 3 Zr, and corners with 9 Zr. Through its 6 S, Zr shares a face with 1 Sc, edges with 3 Sc and 6 Zr, and corners with 9 Sc.", "No lower state came from starting with parallel or opposed spins."]}, "run_times": {"relaxation_and_ground_state": ["The learned potential PET-MAD, first guess at the structure, which DFT may not use (4 atoms): 10 s on 4 vCPUs (Intel Xeon).", "r²SCAN single point, 9 runs: from 6 s (4 atoms, 196 k-points, spin-polarised) to 36 s (8 atoms, 250 k-points, spin-polarised, light settings) on 4 vCPUs (Intel Xeon), summing to 2.5 min.", "r²SCAN relaxation (4 atoms, 578 k-points, 6 steps): 17 s on 4 vCPUs (Intel Xeon).", "r²SCAN relaxation (4 atoms, 3,200 k-points, 5 steps): 11 s on 16 vCPUs (AMD EPYC).", "r²SCAN single point with band energies (4 atoms, 722 k-points, bands at 319 k-points): 27 s on 4 vCPUs (Intel Xeon).", "Together these used 16 vCPU-minutes."]}}